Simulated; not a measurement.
{"formula": "ScAu8Zn2", "space_group": "C2/m", "property": "plasma frequency and Fermi velocity", "method": {"name": "r²SCAN", "program": "The DFT code and BoltzTraP2 26.3.1", "known_error": "In our tests on 28 metals, its plasma frequencies missed the measured ones by 13% in the median and were mostly too high, most of all in the magnets Fe and FeSn, at 1.7 and 2.6 times the measured."}, "notes": ["BoltzTraP2 interpolated the bands from 2481 irreducible k-points. The sums over the Fermi surface are at 300 K, without spin–orbit coupling. The plasma frequency is Drude's, unscreened. All electrons are taken to have one mean free path λ, which isn't calculated. Correlations that make electrons heavier are left out."], "structure": {"cell": {"a": 14.612, "b": 4.031, "c": 6.726, "beta": 108.98}, "sites": [["Sc", "2a", 0, 0, 0], ["Au", "4i", 0.1067, 0, 0.4609], ["Au", "4i", 0.178, 0, 0.9167], ["Au", "4i", 0.3538, 0, 0.7942], ["Au", "4i", 0.4594, 0, 0.2718], ["Zn", "4i", 0.2802, 0, 0.3411]], "relaxed_in": "r²SCAN", "starting_structure": "a calculated one from the Alexandria database"}, "values": {"plasma_frequency_eV": 4.72, "rms_fermi_velocity_1e5_m_per_s": 8.13, "resistivity_times_mean_free_path_1e-16_ohm_m2": 18.9, "lowest_plasma_frequency_eV": 4.29, "highest_plasma_frequency_eV": 4.93, "resistivity_times_mean_free_path_along_best_axis_1e-16_ohm_m2": 17.5, "resistivity_times_mean_free_path_along_worst_axis_1e-16_ohm_m2": 22.0}, "ground_state": {"method": "r²SCAN", "program": "dft", "energy_above_hull_meV_per_atom": 17, "magnetic_order": "none"}, "notes_on_the_results": {"notes": ["The plasma frequency is 4.93 eV along b, 4.92 at 20° from the normal to the ab plane and 4.29 along [10−1], with a root mean square of 4.72. On their own k-mesh, these sums have 0.22 states per eV and atom at the Fermi level.", "The resistivity times λ is 17.5 × 10⁻¹⁶ Ω m² at 10° from the normal to the ab plane, 17.8 along b and 22.0 at 10° from a, with a harmonic mean of 18.9."]}, "run_times": {"this_property": ["r²SCAN single point with band energies, 9 runs (11 atoms, 240 k-points): from 15 s (bands at 121 k-points) to 34 s (bands at 896 k-points) on 16 vCPUs (AMD EPYC), summing to 4.1 min.", "BoltzTraP2, band interpolation and Boltzmann transport, 4 runs (11 atoms): from 12 s (5 bands, 896 irreducible k-points) to 45 s (5 bands, 2,481 irreducible k-points) on 4 vCPUs (AMD EPYC), summing to 85 s.", "Together these used 72 vCPU-minutes."]}}